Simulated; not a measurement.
{"series": "Ions by the loss of NMe3 from MCp(NMe3), in the gas", "what_changes": "the central atom, M", "about": "These values are gathered from the members' own records, and the series may have further members that aren't given here. A pair of members is compared in the methods that have both. The methods disagree on it if two put it in opposite orders, each by more than any stated margin, and it's otherwise too close to tell if one is within that margin. Signs are counted likewise. A percentage is null where the mean size is within the margin. Agreement between methods doesn't show that they're right.", "quantities": [{"quantity": "the threshold at 0 K of dissociative ionisation, in eV", "methods_and_checks": ["A threshold is the least energy that an electron has to bring for the parts at rest, with no barrier or resonance calculated, and a negative one means that the step gives out energy. Single points in PySCF, in a triple-zeta basis with diffuse functions (quadruple zeta for CCSD(T)), on ωB97X-D3(BJ) structures, with a shared spin–orbit shift and, unless the value is vertical, zero-point energy. A member may never have been made. Each ion has the lowest form that any start reached. Other isomers weren't searched for, and may lie lower. The check that follows covers only the members that are marked as within it. On 16 measured thresholds of dissociative ionisation (of halomethanes, three hydrides and three carbonyls), ωB97M-V is off by a mean of 0.25 eV (2.1%), which passes the limit of 3% that was set beforehand, as do its trends."], "members": [{"member": "e⁻ + CoCp(NMe3) → CoCp⁺ + NMe3 + 2 e⁻", "ωB97M-V": 8.1, "PBE0-D3(BJ)": 8.01, "r²SCAN-D4": 8.3, "B2GP-PLYP-D3(BJ)": 8.57}, {"member": "e⁻ + RhCp(NMe3) → RhCp⁺ + NMe3 + 2 e⁻", "ωB97M-V": 7.67, "PBE0-D3(BJ)": 7.67, "r²SCAN-D4": 7.78, "B2GP-PLYP-D3(BJ)": 7.69}, {"member": "e⁻ + IrCp(NMe3) → IrCp⁺ + NMe3 + 2 e⁻", "ωB97M-V": 8.18, "PBE0-D3(BJ)": 8.2, "r²SCAN-D4": 8.4, "B2GP-PLYP-D3(BJ)": 8.27}, {"member": "e⁻ + CuCp(NMe3) → CuCp⁺ + NMe3 + 2 e⁻", "ωB97M-V": 9.03, "PBE0-D3(BJ)": 8.98, "r²SCAN-D4": 9.13, "B2GP-PLYP-D3(BJ)": 9.27}], "agreement": {"margin": 0.05, "all methods": {"on_each_member's_sign": {"agree": 4, "disagree": 0}, "on_each_pair's_order": {"agree": 5, "disagree": 1}}, "PBE0-D3(BJ) against ωB97M-V": {"on_each_member's_sign": {"agree": 4, "disagree": 0}, "on_each_pair's_order": {"agree": 6, "disagree": 0}, "mean_difference": -0.03, "mean_absolute_difference_as_percent_of_the_mean_size": 0.5, "mean_absolute_difference_in_changes_between_members_as_percent_of_their_mean_size": 9.1}, "r²SCAN-D4 against ωB97M-V": {"on_each_member's_sign": {"agree": 4, "disagree": 0}, "on_each_pair's_order": {"agree": 6, "disagree": 0}, "mean_difference": 0.158, "mean_absolute_difference_as_percent_of_the_mean_size": 1.9, "mean_absolute_difference_in_changes_between_members_as_percent_of_their_mean_size": 10.8}, "B2GP-PLYP-D3(BJ) against ωB97M-V": {"on_each_member's_sign": {"agree": 4, "disagree": 0}, "on_each_pair's_order": {"agree": 5, "disagree": 1}, "mean_difference": 0.205, "mean_absolute_difference_as_percent_of_the_mean_size": 2.5, "mean_absolute_difference_in_changes_between_members_as_percent_of_their_mean_size": 36.1}}}, {"quantity": "the threshold at 0 K of dissociative attachment, with the electron on what remains, in eV", "methods_and_checks": ["A threshold is the least energy that an electron has to bring for the parts at rest, with no barrier or resonance calculated, and a negative one means that the step gives out energy. Single points in PySCF, in a triple-zeta basis with diffuse functions (quadruple zeta for CCSD(T)), on ωB97X-D3(BJ) structures, with a shared spin–orbit shift and, unless the value is vertical, zero-point energy. A member may never have been made. Each ion has the lowest form that any start reached. Other isomers weren't searched for, and may lie lower. Thresholds of attachment aren't checked against measurements."], "members": [{"member": "e⁻ + CoCp(NMe3) → CoCp⁻ + NMe3", "note": "CoCp⁻ keeps 1 imaginary mode, of up to 175i cm⁻¹, which pushing the atoms that way didn't remove.", "ωB97M-V": 0.71, "PBE0-D3(BJ)": 0.57, "r²SCAN-D4": 0.58, "B2GP-PLYP-D3(BJ)": 0.74}, {"member": "e⁻ + RhCp(NMe3) → RhCp⁻ + NMe3", "ωB97M-V": 0.6, "PBE0-D3(BJ)": 0.49, "r²SCAN-D4": 0.52, "B2GP-PLYP-D3(BJ)": 0.64}, {"member": "e⁻ + IrCp(NMe3) → IrCp⁻ + NMe3", "ωB97M-V": 0.7, "PBE0-D3(BJ)": 0.65, "r²SCAN-D4": 0.6, "B2GP-PLYP-D3(BJ)": 0.78}, {"member": "e⁻ + CuCp(NMe3) → CuCp⁻ + NMe3", "note": "CuCp⁻ keeps 1 imaginary mode, of up to 67i cm⁻¹, which pushing the atoms that way didn't remove.", "ωB97M-V": 0.79, "PBE0-D3(BJ)": 0.67, "r²SCAN-D4": 0.73, "B2GP-PLYP-D3(BJ)": 0.88}], "agreement": {"margin": 0.05, "all methods": {"on_each_member's_sign": {"agree": 4, "disagree": 0}, "on_each_pair's_order": {"agree": 4, "disagree": 0, "too_close_to_tell": 2}}, "PBE0-D3(BJ) against ωB97M-V": {"on_each_member's_sign": {"agree": 4, "disagree": 0}, "on_each_pair's_order": {"agree": 4, "disagree": 0, "too_close_to_tell": 2}, "mean_difference": -0.105, "mean_absolute_difference_as_percent_of_the_mean_size": 15.0, "mean_absolute_difference_in_changes_between_members_as_percent_of_their_mean_size": 48.3}, "r²SCAN-D4 against ωB97M-V": {"on_each_member's_sign": {"agree": 4, "disagree": 0}, "on_each_pair's_order": {"agree": 5, "disagree": 0, "too_close_to_tell": 1}, "mean_difference": -0.0925, "mean_absolute_difference_as_percent_of_the_mean_size": 13.2, "mean_absolute_difference_in_changes_between_members_as_percent_of_their_mean_size": 39.7}, "B2GP-PLYP-D3(BJ) against ωB97M-V": {"on_each_member's_sign": {"agree": 4, "disagree": 0}, "on_each_pair's_order": {"agree": 5, "disagree": 0, "too_close_to_tell": 1}, "mean_difference": 0.06, "mean_absolute_difference_as_percent_of_the_mean_size": 8.6, "mean_absolute_difference_in_changes_between_members_as_percent_of_their_mean_size": 37.9}}}]}